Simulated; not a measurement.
{"formula": "MnP4", "space_group": "C2/c", "property": "orbital make-up of the electronic states", "method": {"name": "r²SCAN, with Löwdin's projections of the states", "program": "our DFT code", "known_error": "In our tests on 61 crystals, our DFT code and VASP agreed within 0.05 eV on a centre and 1 point on a share nine times in ten, but another choice of orbitals often changes a share by 10 to 60% of itself, and typically moves a centre by 0.1 eV, or by 0.3 for an early metal's d and 0.7 for a metal's p."}, "notes": ["Our DFT code projects the states on free atoms' orbitals, made orthogonal by Löwdin's method, and our own script averages over energy, so counts and shares are approximate.", "A shell's centre is the mean energy of the middle 80% of its filled states, over all its element's atoms, and its marks are the means around their 10% and 90% points. Its count includes its share of the bonds, so a formally empty shell has one too.", "Energies are from the valence-band top, and states are counted down to −12 eV, or −17 for P 3p. A shell may have gaps between its marks, so its centre is a mean and needn't be a level. Weight in a distant band can pull a mark far out, and the centre too.", "The shares of the highest filled and the lowest empty state are means over any states that are degenerate with them. Those within 0.3 eV can differ, since a flatter band nearby can outweigh that state.", "The rest of the states lies in shells that aren't named, such as most elements' outer s, or in no orbital, as between the atoms. Most metals' empty p shells aren't projected on, so their neighbours' counts and shares take in part of that weight.", "The remaining notes are on the crystal's structure and ground state.", "The measured crystal that matches it was made under high pressure, and may be only metastable at normal pressure."], "values": {"filled_shells": {"Mn 3d": {"electrons_per_atom": 6.2, "centre_eV": -1.79, "lower_mark_eV": -4.7, "upper_mark_eV": -0.4}, "P 3p": {"electrons_per_atom": 3.4, "centre_eV": -4.93, "lower_mark_eV": -10.8, "upper_mark_eV": -1.9}}, "shares_within_0.3_eV_of_the_valence_band_top_percent": {"Mn 3d": 83, "P 3p": 13, "the rest": 5}, "shares_within_0.3_eV_of_the_conduction_band_bottom_percent": {"Mn 3d": 60, "P 3p": 28, "the rest": 12}, "shares_of_the_highest_filled_state_percent": {"Mn 3d": 86, "P 3p": 10, "the rest": 4}, "shares_of_the_lowest_empty_state_percent": {"Mn 3d": 49, "P 3p": 41, "the rest": 10}}, "structure": {"cell": {"a": 10.475, "b": 5.084, "c": 21.758, "beta": 94.84}, "sites": [["Mn", "8f", 0.0745, 0.1178, 0.4298], ["Mn", "8f", 0.184, 0.3018, 0.3185], ["P", "8f", 0.0266, 0.0195, 0.33], ["P", "8f", 0.0323, 0.3934, 0.8001], ["P", "8f", 0.076, 0.1714, 0.5367], ["P", "8f", 0.0791, 0.42, 0.0745], ["P", "8f", 0.1605, 0.4893, 0.6692], ["P", "8f", 0.1714, 0.1237, 0.2154], ["P", "8f", 0.2244, 0.1902, 0.9508], ["P", "8f", 0.2295, 0.4079, 0.4165]], "relaxed_in": "r²SCAN", "starting_structure": "a measured one from the Crystallography Open Database"}, "ground_state": {"method": "r²SCAN", "program": "our DFT code", "energy_above_hull_meV_per_atom": 0, "magnetic_order": "none"}, "notes_on_the_results": {"notes": ["The remaining notes are on the crystal's structure and ground state.", "At its size, the gap in r²SCAN is typically 20 to 40% too narrow, by our tests, and can be under half the real one."]}, "run_times": {"this_property": ["Our DFT code, r²SCAN single point with density of states (40 atoms, 147 k-points, 432-point k-mesh for the density of states): 2.6 min on 16 vCPUs (AMD EPYC)."]}}